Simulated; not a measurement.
{"formula": "RhBi2", "space_group": "P2_1/c", "property": "optical response and colour of a metal", "method": {"name": "r²SCAN", "program": "dft", "known_error": "In our tests on 21 metals, its reflectance near 633 nm missed the measured one by 4 percentage points in the median, but by 19 to 28 in copper, TiN and AuAl₂, and in an earlier test by 38 in VN."}, "notes": ["The spectrum is that of independent particles, without local fields or spin–orbit coupling. The free electrons' damping isn't calculated, but taken as 0.1 eV. The transitions between bands are smeared by 0.1 eV, and their lifetimes, which would smooth peaks and dips, are left out.", "A reflectance is a flat surface's at normal incidence, and the colour is that of its mirror reflection in daylight. They and ε are means over polarisations. The film is free-standing and has that mean ε, and the sunlight is AM1.5G. The sphere is far smaller than the wavelength, and a value for a range is a mean over photon energy.", "The lowest plasmon is taken as the first energy at which ε₁ rises through zero with an ε₂ under 2, or under 5 if that zero is sharp. The strongest peak of energy loss can lie far higher. Over 8 eV ε₁ often grazes zero, so the plasmon can be many eV wide, and another zero could have counted. Its energy hasn't been tested against measurement."], "structure": {"cell": {"a": 6.95, "b": 6.859, "c": 7.005, "beta": 117.03}, "sites": [["Rh", "4e", 0.2289, -0.0009, 0.2148], ["Bi", "4e", 0.1532, 0.1419, 0.8294], ["Bi", "4e", 0.3532, 0.6406, 0.1284]], "relaxed_in": "r²SCAN", "starting_structure": "a measured one from the Crystallography Open Database"}, "values": {"unscreened_plasma_energy_of_free_electrons_eV": 2.14, "least_unscreened_plasma_energy_over_polarisations_eV": 1.4, "polarisation_of_plasmon_and_onset": "in the direction in which the crystal conducts best", "lowest_plasmon_eV": 15.1, "interband_onset_eV": null, "reflectance_percent": {"450 nm": 60, "550 nm": 57, "633 nm": 56, "650 nm": 55}, "permittivity_at_633_nm": {"ε1": 11, "ε2": 30}, "interband_ε2": {"0.5 eV": 44, "0.75 eV": 42, "1 eV": 36, "1.25 eV": 30, "1.5 eV": 28, "2 eV": 30, "3 eV": 23, "5 eV": 7.1}, "colour_CIELAB": {"L*": 80, "a*": 0, "b*": -2, "C*": 2}, "sunlight_absorbed_by_an_opaque_piece_percent": 43, "daylight_through_a_10_nm_film_percent": 14, "width_of_hyperbolic_range_eV": 0.0, "absorption_of_a_small_sphere_in_water_um2_per_um3": {"400 to 700 nm": 9.0, "700 to 1350 nm": 3.6}, "mean_interband_ε2_from_800_to_2500_nm": 36}, "ground_state": {"method": "r²SCAN", "program": "dft", "energy_above_hull_meV_per_atom": 0, "magnetic_order": "none"}, "notes_on_the_results": {"notes": ["The free electrons' plasma energy is 2.14 eV (2.4 along b, 2.4 at 19° from c and 1.4 at 46° from a). The plasmon is given for light polarised in the direction in which the crystal conducts best. That polarisation's ε₁ first rises through zero at 0.24 eV, but with an ε₂ of 81 that is too damped to count as a plasmon. The lowest zero that is sharp, or has little loss, is the plasmon at 15.10 eV.", "Up to 8 eV, the mean ε₂ of the transitions between bands has a local peak of 45 at 0.6 eV. For light polarised in the direction in which the crystal conducts best, the ε₂ of the transitions between bands is already over 1 at 0.3 eV, the lowest energy that is looked at, so no onset is given. A clear window, in which it stays under 1 just above the plasmon, is looked for only where the plasmon lies under 5 eV.", "At 633 nm, depending on the polarisation, the reflectance runs from 53 to 59%, a contrast of 6 points.", "The absorption of a small sphere of it in water has no strong, clear peak between 0.5 and 5 eV, but rises to 72 μm² per μm³ by 5 eV. The sphere's plasmon needs ε₁ near −3.5 and a small ε₂.", "From 2.20 eV to 2.84 eV, ε₁ is negative for one polarisation and positive for another. But to count as hyperbolic it has to be larger in size than ε₂ in both, and no such range is 0.05 eV wide. Within that stretch it comes nearest at 2.66 eV, where ε is −3.3 + 26i along b and 3.4 + 27i at 41° from a.", "The remaining notes are on the crystal's structure and ground state.", "Spin–orbit coupling takes the ground state's density of states at the Fermi level from 0.17 to 0.11 per eV per atom."]}, "run_times": {"this_property": ["r²SCAN single point with independent-particle optics (12 atoms, 192 k-points, 103 empty bands): 81 min on 16 vCPUs (AMD EPYC)."]}}